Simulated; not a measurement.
{"property": "adsorption energy", "adsorbate": "MgCp2", "adsorbate_name": "bis(cyclopentadienyl)magnesium", "adsorbate_formula": "C10H10Mg", "surface": "bare RuAl(110)", "series": ["Adsorption of the compounds MCp2 on bare RuAl(110), changing the central atom M", "Adsorption of MgCp2 on bare silicides and aluminides, changing the compound"], "definition": "The energy of the slab with one adsorbate, less those of the relaxed clean slab and the free adsorbate, so that a negative one means binding. It has no zero-point, thermal or spin–orbit term.", "method": "Plane-wave PAW DFT, with a dipole correction and Gaussian smearing of 0.2 eV, extrapolated to none. r²SCAN+rVV10 relaxed the slabs at a cutoff of 570 eV with a shifted 2×2 mesh, and their energies are single points with a Γ-centred 3×3 mesh. rev-vdW-DF2 and vdW-DF2 each relaxed the lowest structure and its references again, with no search of its own (so a looser form may be lower in it) and with the slab scaled to its own lattice, at 510 eV (570 for vdW-DF2). The free adsorbate is in a box, at Γ with 0.01 eV of smearing, relaxed from a conformer that the learned potential OrbMol chose. The DFT code's cutoffs are the middle of a smooth edge, and its single points have its search for lower electronic states. The slab's runs have no spin, though r²SCAN+rVV10 would lower the clean one's free energy at this smearing by 0.04 eV by making it magnetic, which is probably an artefact.", "slab": "The slab was cut from the bulk crystal, with 4 atomic layers. The lowest 2 are held at the bulk's places. Its cell has 32 Ru and 32 Al, and one adsorbate on one side, which is 1.00 per nm².", "search": "The learned potential PET-MAD with D3 and another learned potential proposed poses from 240 starts and 48 further moves. DFT took a few steps in 17 trials, and went on to relax 4. The search was for the whole molecule, and didn't look for its reactions, whose products may lie much lower. A further search with PET-MAD, from 80 more starts, let the molecule's ligands slip on its metal, and DFT's trials include its best whole poses. Starts were put in contact, so a barrier may lie between the gas and a structure here.", "known_errors": "Against 16 measured energies of NH₃ and small organic molecules on Cu, Ag, Au and Pt, r²SCAN+rVV10 failed our check. It missed them by 0.22 eV on average (31% of their mean), always binding too strongly, and changes between like cases by 0.22 eV (42%). The other methods' errors in the energies were 11% in rev-vdW-DF2, 34% in vdW-DF2 and 55% in RPBE (4 cases). None of those adsorbates had Mg. Against the RPA on its own structures, on Cu, Ru, Mo and TiN, r²SCAN+rVV10 bound molecules more strongly by 0.42 eV on average (44%, in 38 cases), and atoms and radicals by 0.45 eV (12%, in 17). rev-vdW-DF2 did so by 21% and 13%. In 70 random cases, two searches that were at least as thorough as this one differed by over 0.05 eV in five (by up to 1.2 eV, or about 50%), and in a sixth only one of them found a minimum with the molecule whole. So a lower structure is missed in a few per cent or more. In 25 cases, 1.3 to 2 times the area moved the energy by 0.02 eV on average (1%), and 0.19 at most. On ten metallic faces two more held layers moved CO's and O's energies by 0.06 eV on average (2%), and by 0.13 at most.", "notes": ["A ligand has slipped or loosened, so that 2 of the molecule's 10 Mg–C bonds are still near a normal length."], "doubts": ["Some of these results are doubtful; see the notes after them."], "adsorption_energy_eV": {"r²SCAN+rVV10": -2.15, "rev-vdW-DF2": -2.12, "vdW-DF2": -1.03}, "agreement": "The 3 functionals agree on the sign. They span 1.12 eV, or 52% of r²SCAN+rVV10's value.", "lower_product_from_another_start": {"about": "So in r²SCAN+rVV10 the whole adsorbate is at best metastable. The barrier to this wasn't calculated and may be high, and other products may lie lower.", "binding": "It is split into C5H5Mg (bonded to the surface's Al and Ru) and C5H5 (bonded to the surface's Ru). Within the adsorbate 5 Mg–C bonds opened.", "energy_from_the_same_zero_eV": {"r²SCAN+rVV10": -2.87, "rev-vdW-DF2": -2.7, "vdW-DF2": -1.34}}, "in_r²SCAN+rVV10": {"geometry": {"about": "A bond here is a distance within 0.4 Å of the sum of two covalent radii, or 0.3 Å with H.", "binding": "Its Mg is bonded to 2 Al and 2 Ru of the surface; 4 of its C are each bonded to 1 Ru of the surface. Within the adsorbate 8 Mg–C bonds opened.", "bonds_to_the_surface": {"adsorbate Mg (which had bonds to 10 C) to surface Ru": {"ang": [2.69, 2.7], "bond_index_ICOBI": [0.17, 0.16]}, "adsorbate C (which had bonds to 2 C, 1 H and 1 Mg) to surface Ru": {"ang": [2.42, 2.42, 2.43, 2.43], "bond_index_ICOBI": [0.21, 0.2, 0.2, 0.2]}, "adsorbate Mg (which had bonds to 10 C) to surface Al": {"ang": [3.01, 3.01], "bond_index_ICOBI": [0.1, 0.1]}}, "height_of_its_lowest_Mg_over_the_outermost_Al_and_Ru_ang": 2.15, "its_most_changed_bonds_free_and_adsorbed_ang": {"Mg–C": [[2.322, 3.844], [2.322, 3.838], [2.322, 3.837], [2.322, 3.831]], "C–C": [[1.418, 1.444], [1.418, 1.444], [1.418, 1.402], [1.418, 1.402]], "C–H": [[1.08, 1.106], [1.08, 1.105], [1.08, 1.105], [1.08, 1.105]]}, "largest_move_in_the_slab_but_for_H_ang": {"Ru": 0.12}, "shortest_distance_to_its_periodic_images_ang": 2.98}, "parts_of_the_energy_eV": {"straining_the_slab": 0.22, "straining_the_adsorbate": 3.73, "between_its_periodic_images_without_the_slab": -0.07, "joining_the_two_in_those_shapes": -6.03}, "rVV10's_term_within_the_whole_eV": -0.9, "bader_charges_e": {"net_on_the_adsorbate's_atoms": 0.37, "at_its_closest_bonds_before_and_after": {"adsorbate C (which had bonds to 2 C, 1 H and 1 Mg)": [-0.2, -0.15], "surface Ru": [-1.84, -2.19], "adsorbate Mg (which had bonds to 10 C)": [1.71, 1.57], "surface Al": [1.72, 1.83]}}, "dipole_of_the_free_adsorbate_debye": 0.0, "work_function_clean_and_covered_eV": [4.82, 3.93], "d_band_centre_of_the_clean_site_from_the_fermi_level_eV": {"Ru": -0.92}, "other_relaxed_structures": [{"binding": "Its Mg is bonded to 2 Ru of the surface; 2 of its C are each bonded to 2 Ru of the surface; 2 of its H are each bonded to 1 Ru of the surface.", "closest_bonds": ["adsorbate Mg (which had bonds to 10 C) to surface Ru, 2.71 Å", "adsorbate Mg (which had bonds to 10 C) to surface Ru, 2.71 Å"], "energy_from_the_same_zero_eV": -1.91}], "structure": {"about": "In Å, from the slab's nearest atom, with z along the outward normal.", "cell_ang": [[11.907, 0.0, 0.0], [-5.954, 8.42, 0.0], [0.0, 0.0, 27.0]], "adsorbate": ["Mg 1.43 4.20 2.06", "C 1.44 2.26 3.47", "C 2.59 1.54 3.02", "C 2.15 0.43 2.28", "C 0.70 0.45 2.29", "C 0.29 1.56 3.02", "H 1.45 3.01 4.25", "H 3.62 1.79 3.23", "H 2.77 -0.46 2.09", "H 0.06 -0.43 2.09", "H -0.74 1.83 3.23", "C 2.57 6.85 3.02", "C 2.14 7.97 2.29", "C 0.69 7.96 2.28", "C 0.27 6.85 3.02", "C 1.42 6.14 3.47", "H 3.60 6.60 3.24", "H 2.77 8.85 2.09", "H 0.06 8.84 2.09", "H -0.76 6.59 3.22", "H 1.42 5.39 4.25"], "nearest_atoms_of_the_slab": ["Ru 0.00 0.00 0.00", "Ru 0.00 8.39 0.00", "Ru 2.83 8.41 0.00", "Ru 2.83 0.01 0.00", "Ru 2.99 4.20 -0.13", "Ru -0.16 4.20 -0.13", "Al 1.41 2.17 -0.17", "Al 1.42 6.23 -0.17", "Al 1.42 -2.18 -0.12", "Al 1.41 10.58 -0.12", "Al 4.38 -2.04 -0.10", "Al -1.54 10.45 -0.10", "Al 4.39 10.44 -0.10", "Al -1.55 -2.04 -0.10"]}}, "as_the_other_functionals_relaxed_it": {"rev-vdW-DF2": {"lattice_longer_by_percent": 0.5, "bond_from_its_Mg_to_Ru_ang": 2.68}, "vdW-DF2": {"lattice_longer_by_percent": 2.7, "binding": "Its Mg is bonded to 2 Ru of the surface; 1 of its C is bonded to 1 Ru of the surface. Within the adsorbate 7 Mg–C bonds opened.", "bond_from_its_Mg_to_Ru_ang": 2.75}}, "orbital_levels_from_the_vacuum_eV": {"about": "An empty level within 1.2 eV of the vacuum is left out.", "r²SCAN+rVV10": {"free_adsorbate": {"highest_filled": -5.53}}}, "notes_on_the_results": {"doubts": ["It counts as whole, but has 8 Mg–C bonds stretched by over 18%, and so has gone part of the way to a reaction."]}, "runs_below": "They are those on the slab with its adsorbate, and any that ran out of memory. The references' had like inputs, and are left out with their warnings. The first steps were stopped after six on purpose, which the DFT code can call a failure.", "run_times": ["relaxations with a learned potential, and not DFT (85 atoms): 31 s on one shared H100.", "search for poses with the learned potential PET-MAD-S 1.6.0 and D3, 2 runs (85 atoms): 1,183 to 1,382 s each on 16 vCPUs (AMD EPYC).", "r²SCAN+rVV10 first steps from several poses in the DFT code, 5 runs (85 atoms): 293 to 771 s each on 8 vCPUs (AMD EPYC, Intel Xeon).", "r²SCAN+rVV10 relaxation, 5 runs (85 atoms): 64 to 943 s each on 8 vCPUs (AMD EPYC, Intel Xeon).", "r²SCAN+rVV10 single point, 3 runs (85 atoms): 367 to 723 s each on 8 vCPUs (AMD EPYC, Intel Xeon).", "rev-vdW-DF2 relaxation, 2 runs (85 atoms): 364 to 764 s each on 8 vCPUs (AMD EPYC, Intel Xeon).", "rev-vdW-DF2 single point, 2 runs (85 atoms): 138 to 209 s each on 8 vCPUs (Intel Xeon).", "vdW-DF2 relaxation, 2 runs (85 atoms): 604 to 1,460 s each on 8 vCPUs (AMD EPYC, Intel Xeon).", "vdW-DF2 single point, 2 runs (85 atoms): 111 to 170 s each on 8 vCPUs (Intel Xeon)."]}